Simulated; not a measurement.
{"formula": "AlN", "crystal": "AlN", "space_group": "P6_3mc", "property": "how much a point defect lowers the lattice thermal conductivity", "of": {"defect": "B between the atoms", "charge": 3, "unpaired_electrons": 0, "masses_amu": {"B": 10.8}, "1e20_per_cm3_as_percent_of_the_atoms": 0.1}, "series": ["Defects between the atoms in AlN, at a charge of +3, as scatterers of heat", "B between the atoms in AlN, at each charge, as a scatterer of heat", "B between the atoms in different crystals, at a charge of +3, as a scatterer of heat"], "method": {"programs": "VASP 6.6.1 for the forces, phono3py 4.13 for three-phonon scattering and the Boltzmann equation, FourPhonon 1.3 for four-phonon scattering, and our own scripts for the sum over the three lowest branches, isotope scattering (by Tamura's formula), relaxations, force constants and T-matrix", "steps": ["The defect's spin and starting structure were taken from a separate search of ours in VASP, among several structures. By that search's energies in r²SCAN, set against HSE06's band edges, this is its stable charge for Fermi levels from 0 to 2.22 eV above the valence-band top, in a gap of 5.6 eV.", "It was relaxed in r²SCAN in supercells of 72 and 192 sites, and from r²SCAN's structure in HSE06 and in PBEsol in 72, each at that method's own lattice constants, in a uniform background charge. Since one k-point can distort a defect in the small supercell, r²SCAN relaxed it there with 3 symmetric ones, and the force that one alone then leaves was taken out of the other two methods' relaxations. Its distances and stretching constants are given for the large supercell in r²SCAN, and for the small one in the other two.", "In each of those, force constants were calculated for the guest and its first neighbours, and for any far-moved or spin-bearing atoms and their neighbours, by moves of ±0.02 Å, with symmetry used for equivalent atoms. In r²SCAN's small supercell that was done for the nearest 16 atoms, out to about the second neighbours, and every method takes the outer ones' part from there. HSE06 and PBEsol take the change from the small supercell to the large one from r²SCAN. Further out, to about 9 Å, the change in the force constants comes from the defect's strain and the pure crystal's third-order constants.", "Each phonon's rate of scattering is the T-matrix's, which holds to all orders for one defect in an endless crystal (after Mingo and others, 2010). It's averaged over the defect's orientations, multiplied by the concentration, and added to the phonon's other rates. A rate that is given for a frequency is a weighted mean over the phonons within about 12% of it, each scaled to it as the fourth power (or within about 20% and as the square, for the pure crystal's). So near a sharp resonance it can be far from the rate at that very frequency. Mass and bonds interfere, so their separate parts don't add up to the whole. A resonance here is a frequency at which one scattering channel's phase shift rises through an odd multiple of π/2, where that channel scatters as strongly as it can. It may be sharp or very broad, and is counted only if the shift goes on by at least 0.1π before it falls back. The shifts are found with the crystal's spectrum smoothed over about 0.2% of its highest frequency, so a resonance that needs a sharper feature of that spectrum, such as a flat band's edge, isn't counted. In 200 tests on coarser grids of frequencies and wavevectors, 96% gave the same result within 3%. In the others the lowest resonance moved by up to 60%, or was found on only one grid.", "The pure crystal was relaxed in each method, at 0 K and with no thermal expansion. HSE06's was relaxed in r²SCAN with the hybrid's change in the forces and stress added, as found in a supercell of 72 atoms.", "Its harmonic force constants come from moving each atom by ±0.02 Å, in r²SCAN in a supercell of 192 atoms. HSE06's and PBEsol's are those, plus the method's own difference from r²SCAN in 72 atoms. Each supercell has one k-point, away from Γ, and a cutoff of 420 eV. The dipoles' long-range part has VASP's Born charges in PBEsol, and the electronic permittivity in r²SCAN from our DFT code. It's multiplied by 1.01 in HSE06 and 0.92 in PBEsol, as fitted to their distant force constants.", "Its third- and fourth-order constants were fitted to the forces in small, randomly shaken supercells, in r²SCAN and in PBEsol. HSE06 has no fit of its own. It takes r²SCAN's, with the third order multiplied by 0.99, the ratio of the two methods' cubic forces in one shaken supercell.", "The conductivity is the lattice's alone, with three-phonon, four-phonon and natural isotope scattering, and is a mean over directions unless one is named. Relaxation times were summed over a mesh of 10,625 wavevectors, except in the three lowest branches, which our own script summed over 6,000 distinct ones that crowd towards Γ. There the three- and four-phonon rates are interpolated, with the three-phonon ones near Γ calculated on meshes two and four times as fine. For longer waves than were calculated, both are taken to fall as the square of the frequency. What the full solution of the Boltzmann equation adds to the relaxation times' result was taken from a mesh of 2,025 wavevectors, and the tunnelling between branches was added."], "known_error": "This method missed our pass mark against measurements at 300 K. For 11 impurities that give few free carriers, r²SCAN's added thermal resistivity is typically off by a factor of 1.6, either way, where the mark was 1.5. The worst three are off by 2.5 to 3, and the conductivity itself typically by 22%. Of 21 pairs of their samples that differ clearly, 15 are in the right order. A twelfth impurity gave no result. No interstitial is in that check. It's much worse for dopants that give free carriers. For five in Si, 3C-SiC and GaN, the measured added resistivity is typically four times r²SCAN's, and can be far more, probably because the carriers' own scattering is left out. So these values aren't those of a crystal with that many free carriers. The change in the force constants is cut off beyond the nearest atoms, in every method alike. Against r²SCAN's own forces for a frozen sound wave, on ten dopants, that put the bonds' part of the scattering off by about 10% in the middle of the acoustic band, and by a typical factor of 1.5 (2.7 at worst) at the lowest frequencies tested, either way. Against published calculations of 12 defects, r²SCAN's added resistivity is within 40% for nine. For three shallow dopants it's about two to four times smaller than theirs, which we haven't explained."}, "results": {"r²SCAN": {"mean_conductivity_at_300_K_without_free_carriers_W_per_m_K": {"pure": 339, "1e17 per cm³": 338, "1e18 per cm³": 328, "1e19 per cm³": 266, "1e20 per cm³": 130, "1e21 per cm³": 46.5}, "defects_per_cm3_that_lower_it_by": {"a tenth": 3.6e+18, "half": 5.1e+19}, "with_1e20_defects_per_cm3": {"fall_at_300_K_percent": 62, "added_thermal_resistivity_at_300_K_m_K_per_kW": 4.7, "conductivity_at_300_K_with_part_of_the_scattering_W_per_m_K": {"the change of the bonds alone, as if the guest had no mass": 134}, "other_conductivities_W_per_m_K": {"across c, at 300 K": {"pure": 347, "with_defects": 130}, "along c, at 300 K": {"pure": 324, "with_defects": 131}, "at 200 K": {"pure": 724, "with_defects": 195}, "at 400 K": {"pure": 219, "with_defects": 102}, "at 600 K": {"pure": 129, "with_defects": 73.5}, "with boundaries that limit free paths to 20 nm, at 300 K": {"pure": 36.8, "with_defects": 23.8}, "with boundaries that limit free paths to 100 nm, at 300 K": {"pure": 103, "with_defects": 43.9}, "with boundaries that limit free paths to 1000 nm, at 300 K": {"pure": 227, "with_defects": 75.2}}, "below_which_half_of_the_heat_is_carried_by_relaxation_times_at_300_K": {"frequency_THz": {"pure": 5.4}, "free_path_nm": {"pure": 280}}, "mean_scattering_rates_of_phonons_at_300_K_per_ns": {"2 THz": {"by_the_defects": 0.69, "by_their_bonds_alone": 0.65, "in_the_pure_crystal": 3.2}, "3 THz": {"by_the_defects": 4.7, "by_their_bonds_alone": 4.3, "in_the_pure_crystal": 7.0}, "4 THz": {"by_the_defects": 25, "by_their_bonds_alone": 21, "in_the_pure_crystal": 13}, "6 THz": {"by_the_defects": 200, "by_their_bonds_alone": 200, "in_the_pure_crystal": 32}, "8 THz": {"by_the_defects": 190, "by_their_bonds_alone": 190, "in_the_pure_crystal": 63}, "12 THz": {"by_the_defects": 210, "by_their_bonds_alone": 190, "in_the_pure_crystal": 150}}}, "lowest_resonance": {"frequency_THz": 5.4}, "the_guest's_neighbours": [{"to": "3 N", "distance_Å": 1.5, "stretching_constant_eV_per_Å2": 13.0}, {"to": "3 Al", "distance_Å": 2.18, "stretching_constant_eV_per_Å2": 8.4}], "principal_stiffnesses_against_moving_that_atom_alone_eV_per_Å2": {"B": [15.7, 33.9, 33.9]}}, "HSE06": {"mean_conductivity_at_300_K_without_free_carriers_W_per_m_K": {"pure": 334, "1e17 per cm³": 333, "1e18 per cm³": 323, "1e19 per cm³": 260, "1e20 per cm³": 126, "1e21 per cm³": 44.7}, "defects_per_cm3_that_lower_it_by": {"a tenth": 3.5e+18, "half": 4.9e+19}, "with_1e20_defects_per_cm3": {"fall_at_300_K_percent": 62, "added_thermal_resistivity_at_300_K_m_K_per_kW": 4.9, "conductivity_at_300_K_with_part_of_the_scattering_W_per_m_K": {"the change of the bonds alone, as if the guest had no mass": 130}, "other_conductivities_W_per_m_K": {"across c, at 300 K": {"pure": 342, "with_defects": 125}, "along c, at 300 K": {"pure": 320, "with_defects": 128}, "at 200 K": {"pure": 712, "with_defects": 187}, "at 400 K": {"pure": 216, "with_defects": 99.1}, "at 600 K": {"pure": 127, "with_defects": 71.9}, "with boundaries that limit free paths to 20 nm, at 300 K": {"pure": 36.8, "with_defects": 23.7}, "with boundaries that limit free paths to 100 nm, at 300 K": {"pure": 102, "with_defects": 43.4}, "with boundaries that limit free paths to 1000 nm, at 300 K": {"pure": 224, "with_defects": 73.1}}, "below_which_half_of_the_heat_is_carried_by_relaxation_times_at_300_K": {"frequency_THz": {"pure": 5.3}, "free_path_nm": {"pure": 280}}, "mean_scattering_rates_of_phonons_at_300_K_per_ns": {"2 THz": {"by_the_defects": 0.77, "by_their_bonds_alone": 0.73, "in_the_pure_crystal": 3.3}, "3 THz": {"by_the_defects": 5.4, "by_their_bonds_alone": 5.0, "in_the_pure_crystal": 7.1}, "4 THz": {"by_the_defects": 32, "by_their_bonds_alone": 27, "in_the_pure_crystal": 14}, "6 THz": {"by_the_defects": 180, "by_their_bonds_alone": 190, "in_the_pure_crystal": 32}, "8 THz": {"by_the_defects": 190, "by_their_bonds_alone": 190, "in_the_pure_crystal": 65}, "12 THz": {"by_the_defects": 210, "by_their_bonds_alone": 190, "in_the_pure_crystal": 150}}}, "lowest_resonance": {"frequency_THz": 5.2}, "the_guest's_neighbours": [{"to": "3 N", "distance_Å": 1.5, "stretching_constant_eV_per_Å2": 13.1}, {"to": "3 Al", "distance_Å": 2.18, "stretching_constant_eV_per_Å2": 8.6}], "principal_stiffnesses_against_moving_that_atom_alone_eV_per_Å2": {"B": [16.5, 35.5, 35.6]}}, "PBEsol": {"mean_conductivity_at_300_K_without_free_carriers_W_per_m_K": {"pure": 308, "1e17 per cm³": 307, "1e18 per cm³": 298, "1e19 per cm³": 239, "1e20 per cm³": 114, "1e21 per cm³": 39.4}, "defects_per_cm3_that_lower_it_by": {"a tenth": 3.5e+18, "half": 4.7e+19}, "with_1e20_defects_per_cm3": {"fall_at_300_K_percent": 63, "added_thermal_resistivity_at_300_K_m_K_per_kW": 5.5, "conductivity_at_300_K_with_part_of_the_scattering_W_per_m_K": {"the change of the bonds alone, as if the guest had no mass": 117}, "other_conductivities_W_per_m_K": {"across c, at 300 K": {"pure": 314, "with_defects": 113}, "along c, at 300 K": {"pure": 297, "with_defects": 116}, "at 200 K": {"pure": 644, "with_defects": 163}, "at 400 K": {"pure": 201, "with_defects": 90.6}, "at 600 K": {"pure": 118, "with_defects": 66.3}, "with boundaries that limit free paths to 20 nm, at 300 K": {"pure": 35.5, "with_defects": 22.9}, "with boundaries that limit free paths to 100 nm, at 300 K": {"pure": 97.6, "with_defects": 41.6}, "with boundaries that limit free paths to 1000 nm, at 300 K": {"pure": 211, "with_defects": 69.0}}, "below_which_half_of_the_heat_is_carried_by_relaxation_times_at_300_K": {"frequency_THz": {"pure": 5.2}, "free_path_nm": {"pure": 260}}, "mean_scattering_rates_of_phonons_at_300_K_per_ns": {"2 THz": {"by_the_defects": 0.96, "by_their_bonds_alone": 0.91, "in_the_pure_crystal": 3.7}, "3 THz": {"by_the_defects": 6.9, "by_their_bonds_alone": 6.3, "in_the_pure_crystal": 7.8}, "4 THz": {"by_the_defects": 44, "by_their_bonds_alone": 36, "in_the_pure_crystal": 15}, "6 THz": {"by_the_defects": 170, "by_their_bonds_alone": 170, "in_the_pure_crystal": 36}, "8 THz": {"by_the_defects": 190, "by_their_bonds_alone": 190, "in_the_pure_crystal": 70}, "12 THz": {"by_the_defects": 200, "by_their_bonds_alone": 180, "in_the_pure_crystal": 180}}}, "lowest_resonance": {"frequency_THz": 4.9}, "the_guest's_neighbours": [{"to": "3 N", "distance_Å": 1.51, "stretching_constant_eV_per_Å2": 12.3}, {"to": "3 Al", "distance_Å": 2.19, "stretching_constant_eV_per_Å2": 8.1}], "principal_stiffnesses_against_moving_that_atom_alone_eV_per_Å2": {"B": [14.2, 33.1, 33.1]}}}, "agreement": "At 300 K, 1e20 of these defects per cm³ lower the mean conductivity by 62% in r²SCAN, 62% in HSE06 and 63% in PBEsol. So the methods agree closely on the added resistivity, whose largest value is 1.17 times the smallest. The lowest resonance is at 5.4 THz in r²SCAN, 5.2 THz in HSE06 and 4.9 THz in PBEsol.", "structure": {"host": {"cell_in_Å": {"r²SCAN": {"a": 3.105, "c": 4.976}, "HSE06": {"a": 3.104, "c": 4.975}, "PBEsol": {"a": 3.113, "c": 4.982}}, "sites_in_r²SCAN": [["Al", "2b", 0.3333, 0.6667, 0.0017], ["N", "2b", 0.3333, 0.6667, 0.3833]], "starting_structure": "a measured one from the Crystallography Open Database"}, "the_guest's_place_in_r²SCAN_as_fractions_of_the_cell": [0.001, 0.001, 0.851], "nearby_atoms_in_r²SCAN_in_Å_from_the_guest_with_x_along_a_and_y_in_the_plane_of_a_and_b": [["B", 0.0, 0.0, 0.0], ["N", 1.29, 0.75, 0.12], ["N", -1.29, 0.75, 0.11], ["N", 0.0, -1.49, 0.11], ["Al", 0.0, 2.0, 0.88], ["Al", 1.73, -1.0, 0.88], ["Al", -1.73, -1.0, 0.88], ["Al", 1.55, 0.89, -1.91], ["Al", -1.55, 0.89, -1.91], ["Al", 0.0, -1.79, -1.91], ["N", 0.0, 1.81, -2.37], ["N", 1.56, -0.91, -2.37], ["N", -1.57, -0.91, -2.37], ["N", 0.0, 1.81, 2.7], ["N", 1.56, -0.91, 2.7], ["N", -1.57, -0.91, 2.7]]}, "notes": {"on all the methods": ["These values are for this defect alone, spread at random, with no clusters or precipitates. The higher concentrations may be far more than the crystal can dissolve.", "A charged defect comes with free carriers or with other defects that balance its charge, and their own scattering is left out, as is any heat that carriers conduct. For a shallow dopant, the free carriers can scatter more than the dopant does.", "The charge's pull on the ions is included only within the supercell. In 16 tests in r²SCAN, carrying it on to 11 Å by Coulomb's law typically raised the added resistivity by about 10% (from −4 to +21%), so it's probably a little low here, unless other charges screen that pull. The rates at the lowest frequencies typically rose by half, and at most nearly threefold, while some others fell. In 56 more tests it moved the lowest resonance by over 10% in about a tenth, and at most by a factor of two.", "Spin–orbit coupling is left out.", "In r²SCAN, the added resistivity at 1e20 per cm³ changes by 2% without the finest mesh of wavevectors, by relaxation times, and by 1.3% if the second neighbours' own force constants come from the strain alone.", "In the small supercell, one k-point leaves a force of up to 0.12 eV/Å in r²SCAN on the structure that was relaxed with several. So the defect feels its periodic images strongly there, and the other methods' differences from r²SCAN are less sure.", "The pure crystal's own force constants and scattering rates were calculated once beforehand, in 203 core-hours, which the runs below leave out.", "VASP prints its BRMIX warning once in a charged cell's first, rough run, since that starts from neutral atoms' density. That one is harmless."]}, "run_times": ["r²SCAN relaxation in VASP, 2 runs (73 to 193 atoms): 584 to 1,587 s each on 32 vCPUs (AMD EPYC).", "r²SCAN relaxation in VASP (73 atoms): 43 s on 16 vCPUs (Intel Xeon).", "r²SCAN force constants in VASP (73 atoms): 1,229 s on 16 vCPUs (AMD EPYC).", "the change in the force constants, and the supercell's stability, 4 runs: 1 to 2 s each on 4 vCPUs (AMD EPYC).", "r²SCAN force constants in VASP, 2 runs (193 atoms): 2,464 to 2,471 s each on 32 vCPUs (AMD EPYC, Intel Xeon).", "the T-matrix, and the Boltzmann equation in phono3py, 3 runs: 194 to 203 s each on 16 vCPUs (Intel Xeon).", "the scattering's phase shifts, for any resonances, 3 runs: 78 to 94 s each on 16 vCPUs (AMD EPYC).", "HSE06 relaxation in VASP (73 atoms): 304 s on 16 vCPUs (AMD EPYC).", "HSE06 force constants in VASP (73 atoms): 1,903 s on 16 vCPUs (AMD EPYC).", "PBEsol relaxation in VASP (73 atoms): 77 s on 16 vCPUs (Intel Xeon).", "PBEsol force constants in VASP (73 atoms): 273 s on 16 vCPUs (Intel Xeon)."]}